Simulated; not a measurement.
{"material": "amorphous Si₆₈H₃₂ at 1.842 g/cm³", "family": "covalent amorphous films", "design": {"base": "Si", "second": "H", "second_percent": 32, "third": null, "third_percent": 0, "fourth": null, "fourth_percent": 0, "packing": 85}, "nominal_atomic_percent": {"H": 32.0, "Si": 68.0}, "method": "One cell of this glass, which learned potentials quenched from the melt and DFT then relaxed. One cell's values scatter about the glass's. Springs hindered gas molecules from forming while it was hot, and where there is Si they also hinder any O from bonding to C or H. The density is an input. So fast a quench leaves far more dangling bonds than a real film has, and the composition may really crystallise or unmix. VASP then calculated the cells in r²SCAN+rVV10 at one k-point, without spin. A cell counts as relaxed if no force is over 0.15 eV/Å. A learned potential proposes how the ions follow a strain or a field, and directions in which it slides are pinned. That can leave one cell's modulus a fifth too high. The moduli are Voigt's averages, an upper bound. Neighbours are counted within 0.4 Å of the sum of their covalent radii but not across four-membered rings, and their means are over the atoms other than hydrogen. The mean bond length averages each kind of bond's median, and leaves out bonds to hydrogen. The formation energy is from the elements' crystals and molecules, whose runs had their own cutoff and k-meshes, with no correction. The electrons' responses are plain r²SCAN's. The spectrum is of independent electrons on a finer mesh, with the empty bands raised by HSE06's shift. The index is at 633 nm, from ε∞ in a finite field, with that spectrum's dispersion. A defect's absorption can pull a cell's index below √ε∞.", "check_against_measurements": {"summary": "Against measurements on deposited films, at their measured densities, this method's mean error, and its root-mean-square error in a change, were: Young's modulus 15% high and 31% (9 cases, and 4 with no value); index 31% high and 76% (10 cases, and 7 with no value); dielectric constant κ 4% low and 23% (13 cases, and 1 with no value). Over amorphous materials of all sorts, they were 1% high and 2% for 50 bond lengths, and 1% high and 13% for 53 coordination numbers. The index did no better than predicting no change. No formation energy or thermal conductivity was compared.", "properties": {"Young's modulus": {"bar": "missed, with an error in a change of 31%, against a bar of 22% and 143% for predicting no change", "least_change_taken_as_resolved": "37%"}, "dielectric constant κ": {"bar": "missed, with an error in a change of 23%, against a bar of 15% and 40% for predicting no change", "least_change_taken_as_resolved": "27%"}, "mean bond length": {"bar": "missed, with an error in a change of 2.7% among films, against a bar of 2% and 22% for predicting no change", "least_change_taken_as_resolved": "4%"}, "mean coordination number": {"bar": "missed, with an error in a change of 13% (15% among films), against a bar of 10% and 69% for predicting no change", "least_change_taken_as_resolved": "17%"}}, "failed": {"refractive index": "an error in a change of 76%, against a bar of 3.5% and 18% for predicting no change"}}, "caution": "Some of these results are doubtful; see the notes after them.", "atoms_in_the_cell": {"H": 42, "Si": 89}, "density_g_per_cm3": 1.842, "youngs_modulus_gpa": 61.411, "mean_coordination": 4.0, "mean_bond_length_angstrom": 2.347, "formation_energy_ev_per_atom": 0.168, "pressure_gpa": 0.985, "bulk_modulus_gpa": 39.35, "shear_modulus_gpa": 24.765, "hse06_gap_between_levels_at_gamma_ev": 2.23, "failures": ["It gave no response to a field. Its ε∞ was very uneven or far too large, as a level in the gap can make it, and is left out."], "structure_from_the_learned_potential": {"cubic_cell_side_angstrom": 13.184, "positions_angstrom": {"H": [[3.414, 11.94, 7.25], [3.664, 3.199, 6.711], [10.361, 6.165, 6.055], [4.249, 9.735, 6.689], [9.428, 10.757, 6.338], [6.326, 11.7, 9.056], [9.207, 9.506, 10.031], [5.578, 0.248, 9.772], [11.658, 10.146, 8.823], [4.13, 11.049, 2.82], [6.307, 7.855, 11.393], [1.951, 10.306, 7.202], [1.644, 1.442, 8.148], [8.834, 1.363, 8.553], [1.725, 7.683, 10.037], [6.691, 8.658, 5.911], [5.247, 11.698, 5.793], [12.655, 1.038, 7.203], [7.167, 12.616, 5.665], [12.877, 4.414, 5.689], [5.467, 7.459, 8.437], [11.542, 12.121, 9.306], [7.009, 9.437, 9.211], [10.724, 2.061, 5.85], [0.358, 11.978, 6.756], [6.57, 6.344, 6.193], [7.251, 5.031, 8.71], [7.56, 4.484, 5.466], [2.605, 12.721, 9.57], [9.635, 5.091, 8.043], [12.596, 2.915, 8.604], [9.435, 10.02, 0.613], [9.943, 7.666, 4.614], [12.573, 6.979, 5.965], [5.179, 1.471, 5.62], [12.879, 12.911, 4.688], [3.514, 6.696, 6.703], [8.967, 7.365, 7.623], [6.269, 10.011, 4.544], [11.627, 5.719, 4.387], [3.258, 10.22, 9.178], [3.906, 3.62, 8.692]], "Si": [[0.428, 9.319, 11.342], [1.229, 9.053, 7.512], [1.901, 9.569, 2.805], [9.369, 8.571, 11.182], [7.229, 6.729, 3.293], [2.309, 0.249, 10.846], [12.221, 10.976, 12.279], [2.484, 11.315, 4.348], [6.951, 6.707, 0.882], [2.918, 12.118, 12.685], [7.317, 8.371, 12.369], [5.709, 1.08, 11.001], [3.852, 4.916, 4.132], [11.705, 12.569, 10.714], [7.19, 4.967, 10.199], [12.787, 7.31, 12.276], [2.899, 6.546, 0.754], [6.141, 7.44, 5.278], [0.269, 4.144, 2.566], [3.957, 11.089, 6.165], [9.587, 13.048, 3.896], [11.859, 8.206, 0.974], [6.612, 0.366, 13.068], [6.287, 10.51, 9.94], [9.819, 11.923, 1.823], [12.147, 11.746, 1.321], [10.925, 6.877, 10.853], [10.415, 6.641, 1.717], [5.02, 10.354, 1.841], [0.676, 5.696, 8.412], [11.381, 5.089, 3.064], [8.913, 5.458, 0.35], [3.219, 0.243, 3.605], [2.447, 0.379, 1.377], [12.763, 9.187, 9.092], [2.28, 7.343, 8.665], [9.072, 3.221, 1.068], [3.646, 2.025, 11.384], [0.364, 11.723, 5.29], [4.976, 5.695, 0.094], [9.252, 7.814, 3.304], [2.737, 3.607, 5.614], [0.144, 0.544, 1.731], [12.783, 9.8, 2.452], [1.771, 1.618, 4.896], [1.917, 7.663, 4.149], [2.06, 5.696, 2.835], [9.343, 5.255, 11.224], [3.228, 8.898, 0.984], [6.92, 10.667, 12.17], [13.064, 2.007, 3.563], [6.784, 10.713, 3.345], [4.428, 7.427, 9.508], [8.496, 12.213, 12.999], [12.785, 3.031, 10.075], [5.548, 3.476, 3.311], [0.173, 8.193, 5.635], [8.974, 10.095, 3.091], [12.142, 9.984, 4.699], [10.08, 6.392, 7.482], [7.592, 4.467, 3.975], [2.632, 9.874, 12.1], [7.226, 2.779, 10.955], [0.755, 4.115, 6.69], [3.884, 6.974, 5.277], [11.914, 6.996, 8.773], [5.091, 3.556, 1.023], [7.201, 12.923, 4.203], [4.119, 9.633, 10.248], [10.786, 1.817, 4.38], [0.125, 0.986, 11.017], [9.048, 1.753, 9.983], [10.501, 9.567, 12.868], [5.028, 5.618, 10.897], [10.54, 2.162, 12.801], [1.235, 5.678, 12.417], [5.153, 11.803, 0.08], [10.004, 10.959, 4.973], [0.752, 1.762, 7.006], [9.642, 3.521, 3.287], [0.957, 3.676, 0.415], [1.334, 4.611, 10.326], [10.563, 3.321, 10.774], [12.799, 1.852, 13.106], [3.062, 2.477, 0.426], [5.333, 1.241, 4.152], [7.026, 2.608, 0.157], [9.792, 0.289, 11.581], [3.557, 3.93, 10.108]]}}, "structure_relaxed_by_dft": {"cubic_cell_side_angstrom": 13.184, "positions_angstrom": {"H": [[3.412, 11.951, 7.25], [3.663, 3.179, 6.698], [10.366, 6.144, 6.047], [4.248, 9.73, 6.698], [9.406, 10.748, 6.326], [6.36, 11.705, 9.076], [9.203, 9.525, 10.036], [5.513, 0.235, 9.78], [11.635, 10.117, 8.824], [4.13, 11.082, 2.841], [6.295, 7.827, 11.4], [1.949, 10.344, 7.22], [1.732, 1.45, 8.143], [8.796, 1.363, 8.577], [1.724, 7.688, 10.041], [6.707, 8.674, 5.905], [5.269, 11.702, 5.789], [12.705, 1.031, 7.244], [7.165, 12.574, 5.658], [12.87, 4.385, 5.689], [5.489, 7.449, 8.445], [11.493, 12.12, 9.287], [7.006, 9.414, 9.224], [10.754, 2.067, 5.869], [0.328, 11.957, 6.756], [6.527, 6.34, 6.191], [7.238, 5.028, 8.704], [7.545, 4.48, 5.485], [2.622, 12.744, 9.56], [9.673, 5.066, 8.065], [12.536, 3.009, 8.6], [9.454, 10.077, 0.567], [9.973, 7.681, 4.617], [12.588, 6.99, 6.028], [5.197, 1.458, 5.62], [12.88, 12.909, 4.656], [3.523, 6.686, 6.695], [8.977, 7.345, 7.642], [6.224, 10.021, 4.526], [11.65, 5.749, 4.393], [3.24, 10.247, 9.177], [3.943, 3.641, 8.695]], "Si": [[0.443, 9.31, 11.338], [1.243, 9.078, 7.5], [1.902, 9.585, 2.809], [9.378, 8.566, 11.165], [7.23, 6.728, 3.303], [2.288, 0.268, 10.831], [12.234, 10.975, 12.251], [2.479, 11.314, 4.362], [6.957, 6.706, 0.897], [2.899, 12.133, 12.675], [7.324, 8.35, 12.36], [5.697, 1.064, 11.004], [3.862, 4.92, 4.117], [11.682, 12.563, 10.693], [7.18, 4.973, 10.196], [12.793, 7.31, 12.279], [2.898, 6.552, 0.76], [6.14, 7.456, 5.273], [0.259, 4.139, 2.563], [3.975, 11.094, 6.168], [9.594, 13.044, 3.897], [11.858, 8.208, 0.976], [6.607, 0.364, 13.071], [6.286, 10.502, 9.943], [9.816, 11.913, 1.824], [12.149, 11.749, 1.297], [10.941, 6.868, 10.851], [10.418, 6.632, 1.706], [4.998, 10.375, 1.844], [0.713, 5.696, 8.402], [11.381, 5.1, 3.079], [8.908, 5.444, 0.35], [3.228, 0.227, 3.592], [2.444, 0.379, 1.373], [12.771, 9.192, 9.086], [2.284, 7.366, 8.66], [9.076, 3.21, 1.091], [3.637, 2.03, 11.391], [0.355, 11.726, 5.284], [4.977, 5.699, 0.109], [9.265, 7.797, 3.308], [2.746, 3.609, 5.598], [0.14, 0.539, 1.733], [12.787, 9.81, 2.441], [1.781, 1.615, 4.873], [1.912, 7.661, 4.142], [2.048, 5.683, 2.838], [9.33, 5.265, 11.225], [3.238, 8.899, 0.998], [6.916, 10.655, 12.185], [13.063, 2.009, 3.557], [6.777, 10.699, 3.327], [4.436, 7.441, 9.507], [8.485, 12.201, 13.013], [12.757, 3.06, 10.074], [5.555, 3.467, 3.312], [0.174, 8.197, 5.633], [8.966, 10.074, 3.075], [12.13, 9.978, 4.684], [10.096, 6.374, 7.485], [7.589, 4.473, 3.992], [2.64, 9.878, 12.106], [7.205, 2.785, 10.957], [0.765, 4.102, 6.682], [3.881, 6.978, 5.265], [11.941, 6.993, 8.774], [5.088, 3.552, 1.022], [7.201, 12.895, 4.195], [4.11, 9.651, 10.239], [10.793, 1.813, 4.396], [0.097, 0.989, 10.975], [9.028, 1.746, 10.003], [10.518, 9.567, 12.847], [5.024, 5.63, 10.915], [10.543, 2.142, 12.828], [1.245, 5.68, 12.414], [5.138, 11.807, 0.07], [9.989, 10.951, 4.965], [0.805, 1.75, 7.014], [9.648, 3.53, 3.313], [0.943, 3.677, 0.405], [1.332, 4.607, 10.329], [10.542, 3.319, 10.811], [12.807, 1.833, 13.09], [3.047, 2.493, 0.43], [5.34, 1.223, 4.147], [7.028, 2.61, 0.153], [9.78, 0.276, 11.6], [3.568, 3.935, 10.11]]}}, "notes_on_the_results": {"known_limit": "A later test found that the cells of amorphous Si₆₈H₃₂ at 1.842 g/cm³ (a packing of 85) have partly unmixed. On average, Si is 88% of the atoms in a cell's richer half and 50% in the other, where a random mix would give about 75% and 61%. The means over the cells may therefore depend on their size, and needn't be a uniform film's. "}, "run_times": ["melt and quenches on learned NEPs in LAMMPS, and an anneal on PET-MAD-S 1.6, 6 runs (131 to 132 atoms): 2,768 to 7,304 s each on 4 vCPUs (AMD EPYC, Intel Xeon).", "r²SCAN+rVV10 relaxation in VASP, 6 runs (131 to 132 atoms): 232 to 776 s each on 16 vCPUs (AMD EPYC, Intel Xeon).", "r²SCAN response to a field in VASP, with no result, 2 runs: 47 to 70 s each on 16 vCPUs (AMD EPYC, Intel Xeon).", "r²SCAN+rVV10 elastic constants in VASP, 6 runs (131 to 132 atoms): 637 to 1,149 s each on 16 vCPUs (AMD EPYC, Intel Xeon).", "HSE06 levels in VASP, 4 runs (131 atoms): 90 to 127 s each on 16 vCPUs (AMD EPYC, Intel Xeon).", "r²SCAN optical spectrum in VASP, 4 runs (131 atoms): 322 to 640 s each on 16 vCPUs (AMD EPYC, Intel Xeon).", "r²SCAN response to a field in VASP, 2 runs (131 atoms): 432 to 1,283 s each on 16 vCPUs (AMD EPYC, Intel Xeon).", "r²SCAN+rVV10 force constants in VASP, 2 runs (131 atoms): 404 to 622 s each on 16 vCPUs (AMD EPYC, Intel Xeon)."]}